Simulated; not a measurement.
{"formula": "Hf2V4Ga3C3", "space_group": "C2/c", "property": "orbital make-up of the electronic states", "method": {"name": "r²SCAN, with Löwdin's projections of the states", "program": "our DFT code", "known_error": "In our tests on 61 crystals, our DFT code and VASP agreed within 0.05 eV on a centre and 1 point on a share nine times in ten, but another choice of orbitals often changes a share by 10 to 60% of itself, and typically moves a centre by 0.1 eV, or by 0.3 for an early metal's d and 0.7 for a metal's p."}, "notes": ["Our DFT code projects the states on free atoms' orbitals, made orthogonal by Löwdin's method, and our own script averages over energy, so counts and shares are approximate.", "A shell's centre is the mean energy of the middle 80% of its filled states, over all its element's atoms, and its marks are the means around their 10% and 90% points. Its count includes its share of the bonds, so a formally empty shell has one too.", "Energies are from the Fermi level, and states are counted down to −17 eV. A shell may have gaps between its marks, so its centre is a mean and needn't be a level. Weight in a distant band can pull a mark far out, and the centre too.", "Densities of states are of both spins, and are converged to about 5%, except beside narrow peaks and in dips. Those at the Fermi level are averaged over about 0.1 eV, so beside a steep edge they take in its tail.", "The rest of the states lies in shells that aren't named, such as most elements' outer s, or in no orbital, as between the atoms. Most metals' empty p shells aren't projected on, so their neighbours' counts and shares take in part of that weight.", "These states are calculated without spin–orbit coupling, which would split Hf 5d."], "structure": {"cell": {"a": 9.058, "b": 5.219, "c": 13.374, "beta": 103.22}, "sites": [["Hf", "8f", 0.0425, 0.0803, 0.8893], ["V", "8f", 0.1101, 0.4083, 0.0785], ["V", "8f", 0.2274, 0.4211, 0.4215], ["Ga", "4e", 0, 0.4573, 0.25], ["Ga", "8f", 0.2305, 0.1454, 0.252], ["C", "4c", 0.25, 0.25, 0], ["C", "8f", 0.0852, 0.2554, 0.5]], "relaxed_in": "r²SCAN", "starting_structure": "a calculated one from the Open Quantum Materials Database"}, "values": {"filled_shells": {"Hf 5d": {"electrons_per_atom": 3.0, "centre_eV": null, "lower_mark_eV": null, "upper_mark_eV": -0.6}, "V 3d": {"electrons_per_atom": 3.9, "centre_eV": -2.64, "lower_mark_eV": -6.5, "upper_mark_eV": -0.4}, "Ga 4s": {"electrons_per_atom": 1.0, "centre_eV": -7.32, "lower_mark_eV": -10.2, "upper_mark_eV": -3.3}, "Ga 4p": {"electrons_per_atom": 2.4, "centre_eV": -3.75, "lower_mark_eV": null, "upper_mark_eV": -1.4}, "C 2p": {"electrons_per_atom": 3.3, "centre_eV": -4.4, "lower_mark_eV": -5.9, "upper_mark_eV": -3.0}}, "states_at_the_fermi_level_per_eV_per_atom": 0.46, "mean_states_per_eV_per_atom_in_ranges_from_the_fermi_level": {"−1.5 to 0 eV": 0.42, "−0.3 to 0 eV": 0.43, "0 to 0.3 eV": 0.54, "0 to 1.5 eV": 0.6}, "shares_at_the_fermi_level_percent": {"V 3d": 73, "Hf 5d": 13, "Ga 4p": 6, "C 2p": 3, "Ga 4s": 1, "the rest": 3}, "states_at_the_fermi_level_per_eV_per_atom_of_its_element": {"Hf 5d": 0.36, "V 3d": 1.0, "Ga 4s": 0.024, "Ga 4p": 0.11, "C 2p": 0.063}}, "ground_state": {"method": "r²SCAN", "program": "our DFT code", "energy_above_hull_meV_per_atom": 0, "magnetic_order": "none"}, "notes_on_the_results": {"notes": ["Part of Hf 5d lies far down, among the s bands, which pull its lower mark down to −8.9 eV, and can pull its centre too, which comes out at −3.23 eV, so neither is given as a value.", "Part of Ga 4p lies far down, among the s bands, which pull its lower mark down to −8.5 eV, so that isn't given as a value.", "Within 1.5 eV of the Fermi level the density of states, per eV and atom and averaged over about 0.1 eV, is highest (0.70) at the upper end of that range. Within 1.5 eV of the Fermi level it is lowest (0.31) at −1.20 eV."]}, "run_times": {"this_property": ["Our DFT code, r²SCAN single point with density of states (24 atoms, 8×8×8 k-mesh, 15×15×15 k-mesh for the density of states): 5.3 min on 16 vCPUs (AMD EPYC)."]}}